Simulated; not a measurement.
{"formula": "C7H5KO5S", "space_group": "P-1", "property": "orbital make-up of the electronic states", "method": {"name": "r²SCAN+rVV10, with Löwdin's projections of the states", "program": "our DFT code", "known_error": "In our tests on 61 crystals, our DFT code and VASP agreed within 0.05 eV on a centre and 1 point on a share nine times in ten, but another choice of orbitals often changes a share by 10 to 60% of itself, and typically moves a centre by 0.1 eV, or by 0.3 for an early metal's d and 0.7 for a metal's p."}, "notes": ["Our DFT code projects the states on free atoms' orbitals, made orthogonal by Löwdin's method, and our own script averages over energy, so counts and shares are approximate.", "A shell's centre is the mean energy of the middle 80% of its filled states, over all its element's atoms, and its marks are the means around their 10% and 90% points. Its count includes its share of the bonds, so a formally empty shell has one too.", "Energies are from the valence-band top, and states are counted down to −12 eV, or −17 for K 3p. A shell may have gaps between its marks, so its centre is a mean and needn't be a level. Weight in a distant band can pull a mark far out, and the centre too.", "The shares of the highest filled and the lowest empty state are means over any states that are degenerate with them. Those within 0.3 eV can differ, since a flatter band nearby can outweigh that state.", "The rest of the states lies in shells that aren't named, such as most elements' outer s, or in no orbital, as between the atoms. Most metals' empty p shells aren't projected on, so their neighbours' counts and shares take in part of that weight.", "The remaining notes are on the crystal's structure and ground state.", "The gap in r²SCAN+rVV10 is typically 20 to 30% too narrow, by our tests."], "caution": "Some of these results are doubtful; see the notes after them.", "structure": {"cell": {"a": 6.224, "b": 7.496, "c": 9.819, "alpha": 107.57, "beta": 99.72, "gamma": 101.67}, "sites": [["K", "2i", 0.2001, 0.2692, 0.0564], ["H", "2i", -0.0115, 0.8566, 0.2829], ["H", "2i", 0.0734, 0.1996, 0.487], ["H", "2i", 0.2921, 0.6282, 0.8605], ["H", "2i", 0.375, 0.2798, 0.6434], ["H", "2i", 0.4321, 0.323, 0.4095], ["C", "2i", 0.0769, 0.7811, 0.4755], ["C", "2i", 0.1112, 0.8107, 0.3475], ["C", "2i", 0.1835, 0.6946, 0.6946], ["C", "2i", 0.2378, 0.7292, 0.562], ["C", "2i", 0.3091, 0.7856, 0.3054], ["C", "2i", 0.4384, 0.7105, 0.5214], ["C", "2i", 0.4723, 0.7366, 0.3917], ["O", "2i", 0.0055, 0.706, 0.7277], ["O", "2i", 0.2277, 0.9513, 0.1139], ["O", "2i", 0.2614, 0.6219, 0.0244], ["O", "2i", 0.342, 0.6433, 0.772], ["O", "2i", 0.4004, 0.1137, 0.8384], ["S", "2i", 0.3564, 0.8177, 0.1399]], "relaxed_in": "r²SCAN+rVV10", "starting_structure": "a measured one from the Crystallography Open Database"}, "values": {"filled_shells": {"K 3p": {"electrons_per_atom": 6.0, "centre_eV": -10.78, "lower_mark_eV": -10.9, "upper_mark_eV": -10.6}, "H 1s": {"electrons_per_atom": 0.6, "centre_eV": -5.41, "lower_mark_eV": -9.6, "upper_mark_eV": -2.3}, "C 2p": {"electrons_per_atom": 2.7, "centre_eV": -4.19, "lower_mark_eV": -9.2, "upper_mark_eV": -0.3}, "O 2p": {"electrons_per_atom": 4.8, "centre_eV": -2.82, "lower_mark_eV": -6.8, "upper_mark_eV": -0.3}, "S 3p": {"electrons_per_atom": 1.5, "centre_eV": -6.19, "lower_mark_eV": -10.5, "upper_mark_eV": -3.7}}, "shares_within_0.3_eV_of_the_valence_band_top_percent": {"O 2p": 54, "C 2p": 45, "the rest": 1}, "shares_within_0.3_eV_of_the_conduction_band_bottom_percent": {"C 2p": 76, "O 2p": 17, "S 3p": 1, "the rest": 5}, "shares_of_the_highest_filled_state_percent": {"C 2p": 89, "O 2p": 10, "the rest": 1}, "shares_of_the_lowest_empty_state_percent": {"C 2p": 76, "O 2p": 17, "S 3p": 1, "the rest": 6}}, "ground_state": {"method": "r²SCAN+rVV10", "program": "our DFT code", "energy_above_hull_meV_per_atom": 168, "magnetic_order": "none"}, "notes_on_the_results": {"notes": ["What a shell has below the lowest energy that is counted, as in the 2s bands of N, O and F, is left out, so its count can be short. That limit may run through a band here, so the marks and centres of S 3p may depend on it.", "The highest energy at which K 3p holds most of the states is −10.64 eV, and the next band begins 0.70 eV above that.", "The remaining notes are on the crystal's structure and ground state.", "Its volume ends 5% smaller than in the measured structure from which it began."]}, "run_times": {"this_property": ["Our DFT code, r²SCAN+rVV10 single point with density of states (38 atoms, 60 k-points, 480-point k-mesh for the density of states): 85 s on 16 vCPUs (AMD EPYC)."]}}